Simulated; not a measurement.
{"formula": "SrNi4In6", "space_group": "I-42m", "property": "optical response and colour of a metal", "method": {"name": "r²SCAN", "program": "dft", "known_error": "In our tests on 21 metals, its reflectance near 633 nm missed the measured one by 4 percentage points in the median, but by 19 to 28 in copper, TiN and AuAl₂, and in an earlier test by 38 in VN."}, "notes": ["The spectrum is that of independent particles, without local fields or spin–orbit coupling. The free electrons' damping isn't calculated, but taken as 0.1 eV. The transitions between bands are smeared by 0.1 eV, and their lifetimes, which would smooth peaks and dips, are left out.", "A reflectance is a flat surface's at normal incidence, and the colour is that of its mirror reflection in daylight. They and ε are means over polarisations. The film is free-standing and has that mean ε, and the sunlight is AM1.5G. The sphere is far smaller than the wavelength, and a value for a range is a mean over photon energy.", "The lowest plasmon is taken as the first energy at which ε₁ rises through zero with an ε₂ under 2, or under 5 if that zero is sharp. The strongest peak of energy loss can lie far higher. Over 8 eV ε₁ often grazes zero, so the plasmon can be many eV wide, and another zero could have counted. Its energy hasn't been tested against measurement."], "structure": {"cell": {"a": 6.727, "c": 9.562}, "sites": [["Sr", "2a", 0, 0, 0], ["Ni", "8i", 0.1563, 0.1563, 0.4267], ["In", "4c", 0, 0.5, 0], ["In", "8i", 0.1847, 0.1847, 0.7084]], "relaxed_in": "r²SCAN", "starting_structure": "a calculated one from the Alexandria database"}, "values": {"unscreened_plasma_energy_of_free_electrons_eV": 1.96, "least_unscreened_plasma_energy_over_polarisations_eV": 1.85, "polarisation_of_plasmon_and_onset": "none, as they are those of the mean ε", "lowest_plasmon_eV": 11.91, "interband_onset_eV": null, "reflectance_percent": {"450 nm": 58, "550 nm": 57, "633 nm": 57, "650 nm": 57}, "permittivity_at_633_nm": {"ε1": 5.0, "ε2": 29}, "interband_ε2": {"0.5 eV": 25, "0.75 eV": 24, "1 eV": 29, "1.25 eV": 37, "1.5 eV": 28, "2 eV": 28, "3 eV": 17, "5 eV": 6.4}, "colour_CIELAB": {"L*": 80, "a*": 0, "b*": -1, "C*": 1}, "sunlight_absorbed_by_an_opaque_piece_percent": 43, "daylight_through_a_10_nm_film_percent": 17, "width_of_hyperbolic_range_eV": 0.0, "absorption_of_a_small_sphere_in_water_um2_per_um3": {"400 to 700 nm": 11, "700 to 1350 nm": 3.5}, "mean_interband_ε2_from_800_to_2500_nm": 29}, "ground_state": {"method": "r²SCAN", "program": "dft", "energy_above_hull_meV_per_atom": 41, "magnetic_order": "none"}, "notes_on_the_results": {"notes": ["The free electrons' plasma energy is 1.96 eV (2.0 across c and 1.9 along c). The mean ε₁ first rises through zero at 0.41 eV, but with an ε₂ of 40 that is too damped to count as a plasmon. The lowest zero that is sharp, or has little loss, is the plasmon at 11.91 eV.", "Up to 8 eV, the mean ε₂ of the transitions between bands has a local peak of 37 at 1.2 eV. It is already over 1 at 0.3 eV, the lowest energy that is looked at, so no onset is given. A clear window, in which it stays under 1 just above the plasmon, is looked for only where the plasmon lies under 5 eV.", "At 633 nm, depending on the polarisation, it reflects 58% across c and 54% along c, a contrast of 4 points.", "The absorption of a small sphere of it in water has no strong, clear peak between 0.5 and 5 eV, but rises to 81 μm² per μm³ by 5 eV. The sphere's plasmon needs ε₁ near −3.5 and a small ε₂.", "From 2.08 eV to 2.52 eV, ε₁ is negative for one polarisation and positive for another. But to count as hyperbolic it has to be larger in size than ε₂ in both, and no such range is 0.05 eV wide. Within that stretch it comes nearest at 2.41 eV, where ε is −1.2 + 24i across c and 1.2 + 26i along c."]}, "run_times": {"this_property": ["r²SCAN single point with independent-particle optics (11 atoms, 7×7×7 k-mesh, 170 bands, k·p interpolation between the k-points): 2.6 min on 4 vCPUs (AMD EPYC)."]}}